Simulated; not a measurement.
{"formula": "AgPbPuSe3", "space_group": "P2_1/m", "property": "magnetic ground state among collinear orders", "method": {"name": "r²SCAN+rVV10", "program": "dft", "known_error": "On compounds of Ce, Yb and the actinides in our tests, it told rightly whether a magnet has a net moment or is an antiferromagnet in 29 of 41, and gave moments to 30 of 43 that have no magnetic order."}, "notes": ["The moments are spins alone, and a site's is that within a sphere whose radius is about 0.4 of its atom's shortest bond.", "A label such as Se1 counts that element's sites, in the structure's order.", "The values with spin–orbit coupling rest on a further run, with no atom moved and the spins started along c. All the others leave it out. A small change in an actinide's spin doesn't show that the coupling matters little.", "A partly filled 5f shell has several states in r²SCAN, and a calculation can end in one that is up to 0.1 eV per atom above the lowest, with another gap and another ranking of the magnetic orders.", "The moments on plutonium are the spins alone, without the orbital moment, which opposes the spin and is usually as large or larger. The real moments on plutonium, and their order, may be quite different, or they may vanish. With five 5f electrons plutonium's real moment is about 1 μB at most, and with six it is zero, so a larger spin here doesn't mean a larger real moment.", "r²SCAN puts the filled 5f levels of plutonium too high and the empty ones too low, so the real gap may be much wider than r²SCAN's.", "The ground state's two gaps alone don't show whether spin–orbit coupling has inverted the bands."], "caution": "Some of these results are doubtful; see the notes after them.", "structure": {"cell": {"a": 8.45, "b": 4.217, "c": 9.166, "beta": 103.16}, "sites": [["Ag", "2e", 0.0888, 0.25, 0.0779], ["Pb", "2e", 0.1914, 0.25, 0.7333], ["Pu", "2e", 0.6742, 0.25, 0.6706], ["Se", "2e", 0.0999, 0.25, 0.3715], ["Se", "2e", 0.5697, 0.25, 0.3424], ["Se", "2e", 0.7452, 0.25, 0.9946]], "relaxed_in": "r²SCAN+rVV10", "starting_structure": "a calculated one from the Alexandria database"}, "values": {"magnetic_order": "ferromagnetic", "kind_of_order_is_decided_in_this_method": false, "net_moment_μB_per_formula_unit": 5.0, "magnetisation_T": 0.37, "site_moments_μB": {"Pu": 4.81, "Se1": -0.05, "Se2": -0.06, "Se3": -0.03}, "with_spin_orbit": {"sizes_of_spin_moments_μB": {"Pu": 4.61}, "net_spin_moment_μB_per_formula_unit": 4.83}, "without_it_on_the_same_k_points": {"sizes_of_spin_moments_μB": {"Pu": 4.81}, "net_spin_moment_μB_per_formula_unit": 5.0}, "list_of_orders": [{"order": "parallel spins", "energy_meV_per_magnetic_atom": 0}, {"order": "spins opposed in all of the Pu–Pu pairs at 4.22 Å, half at 4.32 Å, half at 7.24 Å and half at 7.49 Å", "energy_meV_per_magnetic_atom": 0.9}, {"order": "spins opposed in none of the Pu–Pu pairs at 4.22 Å, none at 4.32 Å, all at 7.24 Å and all at 7.49 Å", "energy_meV_per_magnetic_atom": 1.1}, {"order": "spins opposed in none of the Pu–Pu pairs at 4.22 Å, none at 4.32 Å, none at 7.24 Å and all at 7.49 Å", "energy_meV_per_magnetic_atom": 1.2}]}, "ground_state": {"method": "r²SCAN+rVV10", "program": "dft", "energy_above_hull_meV_per_atom": 45}, "notes_on_the_results": {"notes": ["By their coarse meshes of k-points, the list's energies can be several meV off.", "The magnetic order is undecided, since the lowest states are too close to rank with confidence. One of them has opposed spins and no net moment, and the values are for another.", "This is the lowest state found from ten collinear starts. The list's distances and energies, per Pu, are from rougher runs with fewer k-points, on the structure relaxed from parallel spins. With the two compared states relaxed and with the full k-points, the best other state lies 1.0 meV per Pu higher. The gap depends on the order: in r²SCAN+rVV10 and on the same k-points, another state, with opposed spins and no net moment, has a gap that is 0.37 eV wider. The list leaves out further states, from +1.6 up."]}}